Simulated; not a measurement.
{"formula": "FeC6H2O4N2·2H2O", "space_group": "P-1", "property": "surface energy and band edges", "of": {"face": "(1 0 0)", "termination": "H (out of H2O), with HO (out of H2O) at 0.65 Å and O at 1.07 Å beneath it as cut"}, "method": {"name": "r²SCAN+rVV10 on a slab, with HSE06 for the band edges that are marked so", "program": "dft", "known_error": "Magnets with a gap are untested, and on ten faces of other crystals ionisation energies were on average 0.8 eV too low in r²SCAN and 0.4 eV off in HSE06, and up to 1.7 and 1.1 too low."}, "notes": ["The slab was started in the crystal's magnetic order, and no other was tried at the face.", "Layers, chains or molecules can stay where the learned potential left them, with forces under the limit, so the outer atoms' moves are unsure.", "The moments are sizes, for each element's outermost atoms, however deep those lie. Each is within a sphere whose radius is about 0.4 of its atom's shortest bond, so a change in that bond at the face changes the value by that alone.", "The cut isn't flat, but goes round some atoms.", "The cut breaks only hydrogen bonds, 4.6 H···O (1.77 Å) per nm², for the two new faces together.", "The slab's atoms weren't shaken in DFT, so any distortion that orders the orbitals at the face may have been missed. In our tests with a U on six faces whose ions have a choice of orbitals, shaking lowered two surface energies, by 12 and 23%.", "The slab is bare and stoichiometric. A learned potential (PET-OMat) chose its cut and starting positions, from which r²SCAN+rVV10 relaxed it, with its middle held. A reconstruction may have been missed.", "The remaining notes are on the crystal's structure and ground state.", "Without a U, the gap in r²SCAN+rVV10 of a compound with moments on an open d shell can be several times too narrow.", "r²SCAN+rVV10 can choose the wrong magnetic order, or give one to a crystal that really has none."], "structure": {"cell": {"a": 4.98, "b": 6.353, "c": 6.96, "alpha": 99.25, "beta": 103.41, "gamma": 111.9}, "sites": [["Fe", "1a", 0, 0, 0], ["C", "2i", 0.0964, 0.875, 0.3841], ["C", "2i", 0.1072, 0.8574, 0.5809], ["C", "2i", 0.2172, 0.7448, 0.2549], ["O", "2i", 0.1936, 0.7762, 0.0751], ["O", "2i", 0.3356, 0.6231, 0.328], ["O", "2i", 0.4326, 0.2899, 0.125], ["N", "2i", 0.0126, 0.9833, 0.6994], ["H", "2i", 0.2004, 0.7451, 0.6443], ["H", "2i", 0.4207, 0.6856, 0.9508], ["H", "2i", 0.4298, 0.4375, 0.1955]], "relaxed_in": "r²SCAN+rVV10", "starting_structure": "a measured one from the Crystallography Open Database", "slab": {"atoms": 210, "thickness_A": 21.9, "surface_cell": {"a": 8.64, "b": 10.15, "gamma": 84.7}}}, "values": {"surface_energy_J_per_m2": 0.24, "ionisation_energy_eV": 4.26, "electron_affinity_eV": 3.97, "ionisation_energy_hse06_eV": 4.99, "electron_affinity_hse06_eV": 3.78, "gap_at_face_eV": 0.29, "tensile_surface_stress_averaged_over_directions_N_per_m": 0.2, "outer_atoms_move_out_from_slab_middle_A": {"H": 0.11}, "moment_within_spheres_of_topmost_atoms_μB": {"Fe": 3.61}, "their_moment_within_spheres_in_the_crystal_μB": {"Fe": 3.64}}, "ground_state": {"method": "r²SCAN+rVV10", "program": "dft", "energy_above_hull_meV_per_atom": 147, "magnetic_order": "antiferromagnetic"}, "notes_on_the_results": {"notes": ["The remaining notes are on the crystal's structure and ground state.", "Its volume ends 8% smaller than in the measured structure from which it began. The calculation leaves out thermal and zero-point expansion."]}, "run_times": {"this_property": ["The learned potential PET-OMat, first guess at the structure, which DFT may not use (42 atoms): 20 s on 4 vCPUs (Intel Xeon).", "The learned potential PET-OMat, screening and relaxations of candidate slabs, 5 runs: from 9 s (at most 96 atoms) to 16 min (at most 200 atoms, 10 faces) on 16 vCPUs, summing to 34 min.", "r²SCAN+rVV10 relaxation in a fixed cell, 8 runs (spin-polarised, cell with vacuum): from 52 s (84 atoms, 9 k-points, 7 steps) to 7.4 min (168 atoms, 6 k-points, 20 steps) on 16 vCPUs (AMD EPYC), summing to 24 min.", "r²SCAN+rVV10 single point, 15 runs (spin-polarised): from 18 s (42 atoms, 108 k-points) to 5.1 min (252 atoms, 9 k-points, cell with vacuum) on 16 vCPUs, summing to 26 min.", "r²SCAN+rVV10 single point with band energies, 6 runs (spin-polarised): from 10 s (42 atoms, 30 k-points, bands at 1 k-point) to 6.7 min (252 atoms, 9 k-points, bands at 14 k-points, cell with vacuum) on 16 vCPUs, summing to 19 min.", "HSE06 single point with band energies (42 atoms, 30 k-points, bands at 1 k-point, spin-polarised): 93 s on 16 vCPUs (Intel Xeon).", "HSE06 single point, 4 runs (spin-polarised, cell with vacuum): from 3.8 min (126 atoms, 4 k-points) to 17 min (168 atoms, 4 k-points) on 16 vCPUs, summing to 43 min.", "Together these used 39 vCPU-hours.", "These runs were for 4 cuts of its faces together."]}}